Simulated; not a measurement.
{"formula": "GdAu2Si2", "space_group": "I4/mmm", "property": "relaxed structure and formation energy", "method": {"name": "r²SCAN", "program": "our DFT code", "known_error": "On alloys and other crystals with few anions or none in our tests, it missed measured formation enthalpies by 0.05 eV per atom and volumes by 1.5% on average. Its competing phases and elements may have used one too. Put on one zero, their energies agreed within 0.13 meV per atom in nine of ten, but about one magnetic run in fifty ended in another state."}, "notes": ["A learned potential took the relaxation's first steps, and DFT finished it. No distortion of lower symmetry was looked for, except any that an order of spins or orbitals brings, so the crystal may be unstable against one.", "The values with spin–orbit coupling rest on a further run, with no atom moved and the spins started along c. All the others leave it out. In our tests on six compounds, our DFT code and VASP differed by 0.01 eV per atom on average in the coupling's effect on the formation energy.", "The hull is built from a list of measured and predicted phases of these elements, in the same method. Most of those were relaxed by a learned potential and then loosely by DFT, which in a few left the potential's cell as it was.", "In our tests the cohesive energies of 22 transition metals missed by 0.4 eV per atom on average, and a compound carries its elements' errors in proportion.", "The states at the Fermi level are averaged over about 0.1 eV.", "The formation energy is relative to ferromagnetic hcp Gd, fcc Au and diamond Si.", "Our list of phases has no other structure of this formula, so none was compared.", "r²SCAN can choose the wrong magnetic order in a metal."], "values": {"formation_energy_eV_per_atom": -0.599, "energy_above_hull_meV_per_atom": 0, "cohesive_energy_eV_per_atom": 4.64, "band_gap_eV": 0.0, "states_at_fermi_level_per_eV_per_atom": 0.23, "unenhanced_sommerfeld_coefficient_mJ_per_K2_per_mol_of_atoms": 0.55, "density_g_per_cm3": 10.88, "volume_Å3_per_atom": 18.54, "magnetic_order": "antiferromagnetic", "kind_of_order_is_decided_in_this_method": true, "net_moment_μB_per_formula_unit": 0.0, "formation_energy_with_spin_orbit_eV_per_atom": -0.619, "band_gap_with_spin_orbit_eV": 0.0, "states_at_fermi_level_with_spin_orbit_per_eV_per_atom": 0.24, "dimensions_of_bonding": 3, "is_polar": false, "nearest_neighbours_Å": {"Si–Si": 2.3, "Au–Si": 2.55, "Gd–Si": 3.23}, "neighbours": {"Gd": "8 Si at 3.23 Å and 8 Au at 3.32 Å", "Au": "4 Si at 2.55 Å, 4 Au at 3.01 Å and 4 Gd at 3.32 Å", "Si": "1 Si at 2.30 Å, 4 Au at 2.55 Å and 4 Gd at 3.23 Å"}, "lowest_mixture_of_other_formulas": [{"formula": "Gd2Au6Si3", "space_group": "P-62m", "share_of_atoms": 0.44, "formation_energy_eV_per_atom": -0.57, "structure_is_by_analogy": true}, {"formula": "Gd3Au4Si4", "space_group": "Immm", "share_of_atoms": 0.44, "formation_energy_eV_per_atom": -0.769, "structure_is_by_analogy": true}, {"formula": "Si", "share_of_atoms": 0.12}], "energy_above_that_mixture_meV_per_atom": -9}, "measured": ["Measured at an unlisted temperature: a = 4.243 Å and c = 10.165 Å (Philips Journal of Research 41, 55, 1986; COD 1510414). The relaxed volume is 1.3% larger. In the measured cell, the relaxed fractional coordinates put every atom within 0.03 Å of its measured place.", "The measured magnetic order is antiferromagnetic, at low temperature (quoted by Mallik and Sampathkumaran, arXiv:cond-mat/9812365, 1998).", "The measured Néel temperature is 12 K (quoted by Mallik and Sampathkumaran, arXiv:cond-mat/9812365, 1998).", "The measured direction of the moments is along [010], with k = (1/2, 0, 1/2), at a low temperature, by neutron diffraction (quoted by Devishvili, thesis, 2010).", "A real order can be non-collinear, or repeat over a longer distance than any of the few arrangements that are calculated.", "Measured: volume 18.30 Å³/atom (diffraction)."], "structure": {"cell": {"a": 4.263, "c": 10.2}, "sites": [["Gd", "2a", 0, 0, 0], ["Au", "4d", 0, 0.5, 0.25], ["Si", "4e", 0, 0, 0.3872]], "relaxed_in": "r²SCAN", "before_relaxation": {"source": "a measured one from the Crystallography Open Database", "space_group": "I4/mmm", "cell": {"a": 4.243, "c": 10.165}, "sites": [["Gd", "2a", 0, 0, 0], ["Au", "4d", 0, 0.5, 0.25], ["Si", "4e", 0, 0, 0.39]]}}, "notes_on_the_results": {"notes": ["The relaxed crystal is itself among the listed phases, one from the Materials Project, and the Materials Project or the COD lists a sample in its space group."]}, "run_times": {"relaxation_and_ground_state": ["Our DFT code, r²SCAN single point, 6 runs (spin-polarised): from 8 s (5 atoms, 128 k-points) to 25 s (10 atoms, 256 k-points, light settings) on 4 vCPUs (AMD EPYC), summing to 87 s.", "Our DFT code, r²SCAN single point, 2 runs (10 atoms, spin-polarised): 10 s (256 k-points, light settings) and 16 s (512 k-points) on 16 vCPUs (AMD EPYC).", "Our DFT code, r²SCAN relaxation (5 atoms, 400 k-points, spin-polarised, 6 steps): 20 s on 4 vCPUs (AMD EPYC).", "Our DFT code, r²SCAN single point with band energies (10 atoms, 512 k-points, bands at 314 k-points, spin-polarised): 35 s on 16 vCPUs (AMD EPYC).", "Our DFT code, r²SCAN single point with density of states (10 atoms, 98 k-points, 784-point k-mesh for the density of states, spin-polarised): 20 s on 16 vCPUs (AMD EPYC).", "Our DFT code, r²SCAN+SOC single point with density of states (10 atoms, 98 k-points, 784-point k-mesh for the density of states): 3.2 min on 16 vCPUs (AMD EPYC).", "Together these used 80 vCPU-minutes."]}}